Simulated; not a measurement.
{"material": "Ni(111) on HfO₂(110) (polar orthorhombic hafnia structure)", "family": "metal films on oxides and halides", "design": {"metal": "Ni(111)", "substrate": "o-HfO2(110)"}, "interface": "Ni(111) on HfO₂(110) (polar orthorhombic hafnia structure)", "metal_structure": "fcc", "model": "A clean film on a clean face, at 0 K. It is strained to a common cell with at least six of its atoms to a layer, and never to a smaller one or a multiple of that, even where the two lattices match, so it usually meets the face at many different sites. The work of adhesion is the work to part them, or twice the metal's surface energy if that is less. The contact angle follows from it by the Young–Dupré equation.", "method": "r²SCAN+rVV10 with PAW at 450 eV, in the DFT code. The learned potential PET-MAD searched for the face's reconstruction and the film's placing, and DFT relaxed the lowest that it found, with the ceramic's lower half held and the film's outer layers rigid. There is no dipole correction. Each material's crystal and surface energy, and an insulator's band edges, were calculated once beforehand, and aren't among this design's timed runs.", "check_against_measurements": {"summary": "The work of adhesion was compared with published wetting, mostly read at second hand (Harding 1970, Ogino 1973, Li 1992, Gladkikh 2015, and others). Nearly all is of liquid drops, whose works were divided by 0.78, the median ratio of the liquids' measured tensions to the calculated surface energies. On 46 pairs, changes were 0.73 J/m² off, against 0.84 for predicting none, but changes of substrate alone were no better than predicting none, and Fe, Co and Ni on silica came out about 1 J/m² too low. So the least change is supported only for a change of metal. A single contact angle, fitted to all pairs, does better, at 0.60. Pairs that reacted in the laboratory were left out, though some are allowed here, such as Ti on MgO. The angle was not scored, and the height and the barrier are unchecked. Three pairs that were found later, on Y₂O₃ and BaTiO₃, were missed by 0.4 to 0.6 J/m², and leave those figures nearly as they are. Only 16 of the listed crystals were compared, so the rest are unchecked, as are films of Sb, Bi and compounds.", "properties": {"work of adhesion": {"bar": "missed, with an error in a change of 0.73 J/m² where at most 0.45 was allowed, and 73% of signs right where 80% were needed", "least_change_taken_as_resolved": "0.8 J/m²"}}, "failed": {"a work of adhesion's change between two substrates": "an error in a change of 0.68 J/m², against a bar of 0.45 and 0.60 for predicting no change"}}, "warnings": ["The pair was screened for reactions by a potential with no spin, which can miss this metal's."], "work_of_adhesion_J_per_m2": 1.89, "work_to_part_J_per_m2": 1.89, "work_to_part_before_sides_relax_J_per_m2": 2.45, "work_to_part_by_PET_MAD_J_per_m2": 1.48, "given_back_as_sides_relax_J_per_m2": {"film": 0.2, "ceramic": 0.36}, "contact_angle_degrees": 104, "metal_surface_energy_J_per_m2": 2.47, "ceramic_surface_energy_mean_of_both_faces_J_per_m2": 2.02, "first_layer_above_highest_ceramic_atom_angstrom": 1.84, "first_layer_to_nearest_ceramic_atom": {"Ni–O": {"least_angstrom": 1.91, "mean_angstrom": 2.51, "film_atoms": 14, "film_atoms_near_the_least": 7, "near_means_within_angstrom": 0.35}, "Ni–Hf": {"least_angstrom": 2.52, "mean_angstrom": 2.98, "film_atoms": 14, "film_atoms_near_the_least": 5, "near_means_within_angstrom": 0.35}}, "in_the_top_angstrom_of_a_cell_of_the_bare_face": "4 O and 2 Hf", "area_angstrom2": 73.1, "film_principal_strains": [0.0534, -0.0469], "angle_as_laid_between_film_shortest_in_plane_bond_and_face_shortest_repeat_degrees": 0.0, "k_mesh": [5, 2, 1], "electron_barrier_with_HSE06_edges_eV": 2.86, "ceramic_HSE06_gap_on_its_mesh_eV": 6.14, "barrier_range_over_the_middle_atoms_eV": 0.47, "barrier_definition": "The bulk's HSE06 conduction edge, lined up on the electrostatic potential at the slab's middle atoms, less the slab's r²SCAN+rVV10 Fermi level. The range is the span of those atoms' line-ups. That span is between single sites of a thin, relaxed slab, and isn't the mean's error. In 173 test designs the innermost atoms alone moved the mean by at most about 0.25 eV.", "bulk_HSE06_and_r2SCAN_edges_seconds_on_16_CPUs": 103, "crystals": ["HfO₂ is indexed in Pca21, with a = 5.230 Å, b = 5.018 Å, c = 5.045 Å, as DFT relaxed it. It started from the Materials Project's entry mp-685097, which PET-MAD relaxed first."], "structure_relaxed_by_PET_MAD": {"cell_angstrom": [[0.0, 5.045, 0.0], [-14.496, 0.0, 0.0], [0.0, 0.0, 28.353]], "elements": ["O", "O", "O", "O", "O", "O", "Hf", "Hf", "Hf", "Hf", "O", "O", "O", "O", "Hf", "Hf", "Hf", "Hf", "O", "O", "O", "O", "O", "O", "O", "O", "O", "O", "O", "O", "Hf", "Hf", "Hf", "Hf", "O", "O", "O", "O", "Hf", "Hf", "Hf", "Hf", "O", "O", "O", "O", "O", "O", "O", "O", "O", "O", "O", "O", "Hf", "Hf", "Hf", "Hf", "O", "O", "O", "O", "Hf", "Hf", "Hf", "Hf", "O", "O", "O", "O", "O", "O", "Ni", "Ni", "Ni", "Ni", "Ni", "Ni", "Ni", "Ni", "Ni", "Ni", "Ni", "Ni", "Ni", "Ni", "Ni", "Ni", "Ni", "Ni", "Ni", "Ni", "Ni", "Ni", "Ni", "Ni", "Ni", "Ni", "Ni", "Ni", "Ni", "Ni", "Ni", "Ni", "Ni", "Ni", "Ni", "Ni", "Ni", "Ni", "Ni", "Ni", "Ni", "Ni", "Ni", "Ni", "Ni", "Ni", "Ni", "Ni", "Ni", "Ni", "Ni", "Ni", "Ni", "Ni", "Ni", "Ni"], "positions_angstrom": [[-2.454, 1.201, 5.5], [-9.702, 1.201, 5.5], [-6.848, 3.395, 5.515], [-14.096, 3.395, 5.515], [-2.361, 3.814, 5.672], [-9.609, 3.814, 5.672], [-4.039, 0.007, 5.947], [-11.287, 0.007, 5.947], [-0.706, 4.972, 5.973], [-7.954, 4.972, 5.973], [-5.944, 0.827, 6.04], [-13.192, 0.827, 6.04], [-4.441, 3.233, 6.796], [-11.689, 3.233, 6.796], [-2.484, 2.509, 7.228], [-9.733, 2.509, 7.228], [-6.286, 2.542, 7.247], [-13.534, 2.542, 7.247], [-0.796, 1.267, 7.596], [-8.044, 1.267, 7.596], [-3.631, 0.718, 7.706], [-10.879, 0.718, 7.706], [-0.757, 3.81, 7.702], [-8.005, 3.81, 7.702], [-5.897, 1.255, 9.059], [-13.146, 1.255, 9.059], [-3.083, 3.217, 9.101], [-10.331, 3.217, 9.101], [-5.81, 3.787, 9.154], [-13.059, 3.787, 9.154], [-0.362, 0.016, 9.394], [-7.61, 0.016, 9.394], [-4.152, 5.023, 9.566], [-11.4, 5.023, 9.566], [-2.184, 0.693, 9.977], [-9.432, 0.693, 9.977], [-0.69, 3.235, 10.444], [-7.918, 3.227, 10.427], [-5.982, 2.514, 10.855], [-13.231, 2.511, 10.835], [-2.494, 2.502, 11.017], [-9.738, 2.53, 10.982], [-4.319, 1.251, 11.249], [-11.564, 1.261, 11.228], [-7.037, 0.723, 11.3], [-14.32, 0.721, 11.295], [-4.194, 3.777, 11.35], [-11.466, 3.773, 11.307], [-2.196, 1.232, 12.79], [-9.387, 1.296, 12.694], [-6.497, 3.276, 12.736], [-13.755, 3.207, 12.701], [-2.047, 3.75, 12.84], [-9.29, 3.81, 12.748], [-3.853, -0.049, 13.068], [-11.072, 0.0, 12.993], [-0.348, 4.969, 13.107], [-7.623, 5.052, 13.134], [-5.635, 0.703, 13.685], [-12.895, 0.647, 13.582], [-4.14, 3.256, 14.238], [-11.409, 3.28, 14.121], [-2.165, 2.451, 14.551], [-9.484, 2.522, 14.452], [-6.052, 2.513, 14.596], [-13.222, 2.417, 14.542], [-0.496, 1.182, 14.754], [-7.807, 1.314, 14.752], [-3.212, 0.682, 15.111], [-10.484, 0.737, 14.854], [-0.382, 3.656, 14.885], [-7.779, 3.791, 14.884], [-16.666, 2.458, 17.111], [-16.709, 4.965, 16.792], [-18.708, 3.754, 16.866], [-20.725, 2.667, 17.101], [-18.678, 6.314, 16.715], [-20.705, 5.174, 16.962], [-22.737, 4.01, 16.741], [-24.922, 3.124, 16.978], [-22.708, 6.502, 16.761], [-24.94, 5.656, 16.72], [-26.987, 4.572, 16.947], [-14.606, 3.564, 16.774], [-26.988, 7.11, 17.024], [-14.6, 6.059, 16.733], [-15.172, 2.161, 18.873], [-15.229, 4.702, 18.793], [-17.293, 3.666, 18.931], [-19.275, 2.446, 18.872], [-17.262, 6.113, 18.905], [-19.331, 5.014, 18.86], [-21.428, 3.961, 18.927], [-23.447, 2.807, 18.807], [-21.423, 6.436, 18.925], [-23.486, 5.327, 18.75], [-25.57, 4.329, 18.905], [-27.66, 3.294, 18.889], [-25.526, 6.799, 18.883], [-27.664, 5.785, 18.877], [-13.776, 1.947, 20.852], [-13.776, 4.47, 20.852], [-15.847, 3.388, 20.852], [-17.918, 2.308, 20.852], [-15.847, 5.911, 20.852], [-17.918, 4.83, 20.852], [-19.989, 3.749, 20.852], [-22.06, 2.668, 20.852], [-19.989, 6.271, 20.852], [-22.06, 5.19, 20.852], [-24.131, 4.109, 20.852], [-26.202, 3.028, 20.852], [-24.131, 6.632, 20.852], [-26.202, 5.551, 20.852], [-16.538, 2.187, 22.853], [-16.538, 4.71, 22.853], [-18.608, 3.629, 22.853], [-20.679, 2.548, 22.853], [-18.608, 6.151, 22.853], [-20.679, 5.07, 22.853], [-22.75, 3.989, 22.853], [-24.821, 2.908, 22.853], [-22.75, 6.512, 22.853], [-24.821, 5.43, 22.853], [-26.892, 4.35, 22.853], [-14.467, 3.268, 22.853], [-26.892, 6.872, 22.853], [-14.467, 5.791, 22.853]]}, "structure_relaxed_by_DFT": {"cell_angstrom": [[0.0, 5.045, 0.0], [-14.496, 0.0, 0.0], [0.0, 0.0, 28.353]], "elements": ["O", "O", "O", "O", "O", "O", "Hf", "Hf", "Hf", "Hf", "O", "O", "O", "O", "Hf", "Hf", "Hf", "Hf", "O", "O", "O", "O", "O", "O", "O", "O", "O", "O", "O", "O", "Hf", "Hf", "Hf", "Hf", "O", "O", "O", "O", "Hf", "Hf", "Hf", "Hf", "O", "O", "O", "O", "O", "O", "O", "O", "O", "O", "O", "O", "Hf", "Hf", "Hf", "Hf", "O", "O", "O", "O", "Hf", "Hf", "Hf", "Hf", "O", "O", "O", "O", "O", "O", "Ni", "Ni", "Ni", "Ni", "Ni", "Ni", "Ni", "Ni", "Ni", "Ni", "Ni", "Ni", "Ni", "Ni", "Ni", "Ni", "Ni", "Ni", "Ni", "Ni", "Ni", "Ni", "Ni", "Ni", "Ni", "Ni", "Ni", "Ni", "Ni", "Ni", "Ni", "Ni", "Ni", "Ni", "Ni", "Ni", "Ni", "Ni", "Ni", "Ni", "Ni", "Ni", "Ni", "Ni", "Ni", "Ni", "Ni", "Ni", "Ni", "Ni", "Ni", "Ni", "Ni", "Ni", "Ni", "Ni"], "positions_angstrom": [[-2.454, 1.201, 5.5], [-9.702, 1.201, 5.5], [-6.848, 3.395, 5.515], [-14.096, 3.395, 5.515], [-2.361, 3.814, 5.672], [-9.609, 3.814, 5.672], [-4.039, 0.007, 5.947], [-11.287, 0.007, 5.947], [-0.706, 4.972, 5.973], [-7.954, 4.972, 5.973], [-5.944, 0.827, 6.04], [-13.192, 0.827, 6.04], [-4.441, 3.233, 6.796], [-11.689, 3.233, 6.796], [-2.484, 2.509, 7.228], [-9.733, 2.509, 7.228], [-6.286, 2.542, 7.247], [-13.534, 2.542, 7.247], [-0.796, 1.267, 7.596], [-8.044, 1.267, 7.596], [-3.631, 0.718, 7.706], [-10.879, 0.718, 7.706], [-0.757, 3.81, 7.702], [-8.005, 3.81, 7.702], [-5.897, 1.255, 9.059], [-13.146, 1.255, 9.059], [-3.083, 3.217, 9.101], [-10.331, 3.217, 9.101], [-5.81, 3.787, 9.154], [-13.059, 3.787, 9.154], [-0.362, 0.016, 9.394], [-7.61, 0.016, 9.394], [-4.152, 5.023, 9.566], [-11.4, 5.023, 9.566], [-2.184, 0.693, 9.977], [-9.432, 0.693, 9.977], [-0.689, 3.219, 10.418], [-7.918, 3.211, 10.402], [-5.981, 2.516, 10.854], [-13.229, 2.51, 10.834], [-2.493, 2.508, 11.017], [-9.738, 2.538, 10.983], [-4.322, 1.253, 11.239], [-11.565, 1.262, 11.223], [-7.022, 0.708, 11.284], [-14.297, 0.696, 11.284], [-4.195, 3.775, 11.342], [-11.472, 3.774, 11.297], [-2.183, 1.23, 12.745], [-9.37, 1.294, 12.662], [-6.49, 3.275, 12.718], [-13.771, 3.182, 12.686], [-2.049, 3.745, 12.824], [-9.278, 3.807, 12.72], [-3.849, -0.035, 13.067], [-11.064, 0.001, 12.989], [-0.35, 4.961, 13.106], [-7.629, 5.058, 13.128], [-5.638, 0.709, 13.669], [-12.89, 0.616, 13.592], [-4.138, 3.265, 14.254], [-11.404, 3.232, 14.04], [-2.157, 2.447, 14.527], [-9.484, 2.518, 14.43], [-6.057, 2.515, 14.577], [-13.213, 2.405, 14.519], [-0.501, 1.177, 14.724], [-7.808, 1.32, 14.732], [-3.193, 0.683, 15.032], [-10.441, 0.699, 14.819], [-0.376, 3.65, 14.873], [-7.772, 3.798, 14.849], [-16.643, 2.432, 17.102], [-16.677, 4.944, 16.83], [-18.676, 3.719, 16.79], [-20.7, 2.664, 17.092], [-18.65, 6.271, 16.715], [-20.705, 5.178, 16.96], [-22.733, 4.001, 16.749], [-24.901, 3.085, 16.969], [-22.712, 6.533, 16.784], [-24.919, 5.616, 16.724], [-26.977, 4.544, 16.943], [-14.581, 3.518, 16.79], [-26.967, 7.089, 17.009], [-14.566, 6.026, 16.733], [-15.169, 2.152, 18.881], [-15.206, 4.699, 18.82], [-17.28, 3.66, 18.923], [-19.276, 2.46, 18.875], [-17.255, 6.115, 18.918], [-19.324, 5.012, 18.853], [-21.42, 3.965, 18.926], [-23.455, 2.828, 18.822], [-21.407, 6.447, 18.932], [-23.47, 5.346, 18.784], [-25.551, 4.331, 18.897], [-27.64, 3.285, 18.89], [-25.52, 6.806, 18.896], [-27.639, 5.778, 18.883], [-13.772, 1.964, 20.875], [-13.772, 4.486, 20.875], [-15.843, 3.405, 20.875], [-17.914, 2.324, 20.875], [-15.843, 5.927, 20.875], [-17.914, 4.846, 20.875], [-19.985, 3.765, 20.875], [-22.056, 2.684, 20.875], [-19.985, 6.288, 20.875], [-22.056, 5.207, 20.875], [-24.127, 4.126, 20.875], [-26.198, 3.045, 20.875], [-24.127, 6.648, 20.875], [-26.198, 5.567, 20.875], [-16.534, 2.204, 22.877], [-16.534, 4.726, 22.877], [-18.604, 3.645, 22.877], [-20.675, 2.564, 22.877], [-18.604, 6.168, 22.877], [-20.675, 5.087, 22.877], [-22.746, 4.005, 22.877], [-24.817, 2.924, 22.877], [-22.746, 6.528, 22.877], [-24.817, 5.447, 22.877], [-26.888, 4.366, 22.877], [-14.463, 3.285, 22.877], [-26.888, 6.888, 22.877], [-14.463, 5.807, 22.877]]}, "run_times": ["search of a film's placings with PET-MAD (128 atoms): 130 s on 16 vCPUs (AMD EPYC).", "r²SCAN+rVV10 relaxation of a slab (128 atoms): 629 s on 60 vCPUs (AMD EPYC).", "r²SCAN+rVV10 relaxation of a slab, 4 runs (56 to 72 atoms): 140 to 589 s each on 16 vCPUs (AMD EPYC, Intel Xeon).", "r²SCAN+rVV10 levels of a slab (128 atoms): 197 s on 60 vCPUs (AMD EPYC)."]}